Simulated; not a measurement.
{"formula": "C12H14Cl2N6O4", "space_group": "P-1", "property": "effective masses", "method": {"name": "r²SCAN+rVV10 without spin–orbit coupling or phonons, as the bare bands' conductivity masses, averaged over each edge's carriers at 300 K", "program": "The DFT code and BoltzTraP2 26.3.1"}, "notes": ["A carrier's mass is the harmonic mean over directions.", "The distance to the next band is the least at one k-point, among the states within 0.1 eV of the edge.", "A density-of-states mass gives the effective density of states at 300 K, and can lie under the conductivity mass where a band isn't parabolic.", "Values are capped at 50 mₑ. A heavier mass is only rough, and the interpolation's noise can make it far too light.", "Coordinates of k are in the reciprocal axes of the conventional cell.", "The remaining notes are on the crystal's structure and ground state.", "In a crystal of molecules, the gap in r²SCAN+rVV10 was typically 35 to 45% narrower than by G₀W₀ in our tests."], "structure": {"cell": {"a": 8.7, "b": 9.685, "c": 10.837, "alpha": 107.14, "beta": 106.36, "gamma": 107.22}, "sites": [["C", "2i", 0.0118, 0.3124, 0.4516], ["C", "2i", 0.0588, 0.8237, 0.2924], ["C", "2i", 0.0863, 0.8577, 0.4334], ["C", "2i", 0.1443, 0.4954, 0.3522], ["C", "2i", 0.1755, 0.9207, 0.2574], ["C", "2i", 0.2115, 0.434, 0.2428], ["C", "2i", 0.2353, 0.9906, 0.5408], ["C", "2i", 0.3227, 0.0529, 0.3639], ["C", "2i", 0.3328, 0.1669, 0.7878], ["C", "2i", 0.3529, 0.0866, 0.5042], ["C", "2i", 0.3396, 0.6449, 0.8818], ["C", "2i", 0.4661, 0.3148, 0.0517], ["H", "2i", 0.0057, 0.4694, 0.3032], ["H", "2i", 0.0554, 0.2807, 0.7895], ["H", "2i", 0.1723, 0.2771, 0.6061], ["H", "2i", 0.1532, 0.8925, 0.1478], ["H", "2i", 0.1939, 0.4889, 0.1688], ["H", "2i", 0.2213, 0.6234, 0.411], ["H", "2i", 0.2464, 0.9261, 0.7083], ["H", "2i", 0.2788, 0.5373, 0.7851], ["H", "2i", 0.3487, 0.4551, 0.2909], ["H", "2i", 0.3146, 0.7403, 0.8595], ["H", "2i", 0.4146, 0.1287, 0.3372], ["H", "2i", 0.4117, 0.2966, 0.1278], ["H", "2i", 0.4408, 0.408, 0.0254], ["H", "2i", 0.4687, 0.1877, 0.5878], ["O", "2i", 0.1346, 0.7102, 0.6263], ["O", "2i", 0.3574, 0.292, 0.7747], ["O", "2i", 0.3621, 0.0324, 0.0519], ["O", "2i", 0.4339, 0.5913, 0.5737], ["N", "2i", 0.0448, 0.2421, 0.5398], ["N", "2i", 0.1626, 0.4245, 0.4539], ["N", "2i", 0.2675, 0.0218, 0.6833], ["N", "2i", 0.3139, 0.4813, 0.5667], ["N", "2i", 0.3236, 0.0255, 0.9328], ["N", "2i", 0.3724, 0.1674, 0.9249], ["Cl", "2i", 0.09, 0.2233, 0.1422], ["Cl", "2i", 0.2276, 0.605, 0.9925]], "relaxed_in": "r²SCAN+rVV10", "starting_structure": "a measured one from the Crystallography Open Database"}, "values": {"electron_mass_mₑ": "over 50", "electron_masses_by_direction_mₑ": {"at 11° from [1−11]": "over 50", "at 20° from [110]": "over 50", "at 5° from [011]": "over 50"}, "electron_density_of_states_mass_mₑ": 16, "effective_density_of_conduction_states_at_300_K_per_cm3": 1.7e+21, "conduction_bottom_at": "zone-boundary point k = (0, 0.5, −0.5)", "distance_to_the_next_conduction_band_eV": 0.06, "hole_mass_mₑ": 40, "hole_masses_by_direction_mₑ": {"at 13° from the normal to the ab plane": 18, "at 14° from [110]": "over 50", "at 11° from [1−10]": "over 50"}, "hole_density_of_states_mass_mₑ": 16, "effective_density_of_valence_states_at_300_K_per_cm3": 1.6e+21, "valence_top_at": "zone-boundary point k = (0.5, 0, −0.5)", "distance_to_the_next_valence_band_eV": 0.0}, "ground_state": {"method": "r²SCAN+rVV10", "program": "dft", "energy_above_hull_meV_per_atom": 366, "magnetic_order": "none"}, "notes_on_the_results": {"notes": ["Electrons, whose edge lies at the zone-boundary point k = (0, 0.5, −0.5): 58 mₑ at 11° from [1−11], 190 at 20° from [110] and 220 at 5° from [011], with a harmonic mean of 110. Their density-of-states mass, with all bands and valleys, is 16.4 mₑ. At the edge's own wavevector, the next band lies 0.07 eV higher. Among the states within 0.1 eV of the edge, that vertical distance falls to about 0.06 eV.", "The valence band comes within 0.02 eV of its top at the zone-boundary point k = (0, 0.5, −0.5) too.", "Holes, whose edge lies at the zone-boundary point k = (0.5, 0, −0.5): 18.1 mₑ at 13° from the normal to the ab plane, 65 at 14° from [110] and 240 at 11° from [1−10], with a harmonic mean of 40.1. Their band comes within 0.02 eV of that edge at the zone-boundary point k = (0, 0.5, −0.5), where the gap counts as direct. Their density-of-states mass, with all bands and valleys, is 16.2 mₑ. At the edge's own wavevector, the next band lies 0.03 eV lower. Among the states within 0.1 eV of the edge, that vertical distance falls to zero.", "The interpolation failed our checks on a uniform k-mesh of 80 points, so these masses are from one of 210, with any finer points near the band edges."], "on_the_method": {"known_error": "We have no test on crystals of molecules or on bands as narrow as its electrons' and holes', whose masses depend strongly on the functional, and whose real carriers often hop as small polarons."}}, "run_times": {"this_property": ["r²SCAN+rVV10 single point with band energies, 8 runs (76 atoms, 18 k-points): from 38 s (bands at 42 k-points) to 2.6 min (bands at 424 k-points) on 16 vCPUs, summing to 12 min.", "BoltzTraP2, band interpolation and Boltzmann transport, 2 runs (76 atoms, 10 bands): 4 s (147 irreducible k-points) and 5 s (490 irreducible k-points) on 4 vCPUs (AMD EPYC).", "Together these used 3.3 vCPU-hours."]}}